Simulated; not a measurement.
{"formula": "Nb3W2B6", "space_group": "Cmmm", "property": "electric field gradients and quadrupole couplings", "method": {"name": "r²SCAN", "program": "dft", "known_error": "In our tests on 74 crystals, 83 quadrupole couplings of various elements lay typically 10% from the measured ones, and within 25% four times in five, though small ones can be far off."}, "notes": ["The gradients are for atoms at rest. Vzz is the tensor's principal value of largest size. A coupling is the size of eQVzz/h, for the isotope's tabulated quadrupole moment Q (Stone, IAEA, INDC(NDS)-0833, 2021). A site's number counts its element's sites in the structure's order.", "Spin–orbit coupling is left out, which can move the gradients at and beside W. In our tests it moved some heavy elements' by next to nothing, and Bi's in Bi₂Se₃ by over half.", "We haven't compared a gradient at W with measurement, so the known error doesn't cover it."], "caution": "Some of these results are doubtful; see the notes after them.", "values": {"sites": {"Nb1": {"Vzz_1e21_V_per_m2": 3.59, "asymmetry": 0.75, "isotope": "93Nb", "quadrupole_coupling_size_MHz": 27.8, "highest_NQR_line_MHz": 4.41}, "Nb2": {"Vzz_1e21_V_per_m2": -1.46, "asymmetry": 0.95, "isotope": "93Nb", "quadrupole_coupling_size_MHz": 11.3, "highest_NQR_line_MHz": 1.74}, "W": {"Vzz_1e21_V_per_m2": 8.07, "asymmetry": 0.79}, "B1": {"Vzz_1e21_V_per_m2": 0.17, "asymmetry": 0.48, "Vzz_axis": "along a", "isotope": "11B", "quadrupole_coupling_size_MHz": 0.171, "highest_NQR_line_MHz": 0.089}, "B2": {"Vzz_1e21_V_per_m2": 0.32, "asymmetry": 0.81, "Vzz_axis": "along b", "isotope": "11B", "quadrupole_coupling_size_MHz": 0.317, "highest_NQR_line_MHz": 0.175}, "B3": {"Vzz_1e21_V_per_m2": 0.24, "asymmetry": 0.39, "Vzz_axis": "along a", "isotope": "11B", "quadrupole_coupling_size_MHz": 0.234, "highest_NQR_line_MHz": 0.12}}}, "structure": {"cell": {"a": 3.122, "b": 22.557, "c": 3.245}, "sites": [["Nb", "2a", 0, 0, 0], ["Nb", "4i", 0, 0.3838, 0], ["W", "4j", 0, 0.196, 0.5], ["B", "4i", 0, 0.2732, 0], ["B", "4j", 0, 0.0827, 0.5], ["B", "4j", 0, 0.4597, 0.5]], "relaxed_in": "r²SCAN", "starting_structure": "a calculated one, made by putting other elements into a structure from the Materials Project or the Crystallography Open Database and relaxing it with the learned potential PET-OMat"}, "ground_state": {"method": "r²SCAN", "program": "dft", "energy_above_hull_meV_per_atom": 4, "magnetic_order": "none"}, "notes_on_the_results": {"notes": ["By Löwdin's projections, B1's p orbital along the axis of Vzz holds 0.83 electrons, and the two across it 0.91 each on average; B2's p orbital along the axis of Vzz holds 0.87 electrons, and the two across it 0.87 each on average; B3's p orbital along the axis of Vzz holds 0.82 electrons, and the two across it 0.88 each on average. These counts move charge from anions to cations, so they compare only between sites with like neighbours, and to about 0.03 electron. In our tests an imbalance of under 0.2 electron followed the gradient poorly.", "At Nb1, Nb2 and W, a coarser mesh of k-points may change the gradient by up to a quarter, or by 0.04 × 10²¹ V/m² where it is small.", "Where the asymmetry is near 1, Vzz's sign and axis say little."]}, "run_times": {"this_property": ["r²SCAN single point with electric field gradients, 2 runs (11 atoms): 8 s (960 k-points) and 12 s (1,600 k-points) on 16 vCPUs (AMD EPYC).", "r²SCAN single point (11 atoms, 960 k-points): 9 s on 16 vCPUs (AMD EPYC).", "Together these used 7.7 vCPU-minutes."]}}